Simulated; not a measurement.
{"formula": "Y8Ge5Sb", "space_group": "I-4", "property": "orbital make-up of the electronic states", "method": {"name": "r²SCAN, with Löwdin's projections of the states", "program": "our DFT code", "known_error": "In our tests on 61 crystals, our DFT code and VASP agreed within 0.05 eV on a centre and 1 point on a share nine times in ten, but another choice of orbitals often changes a share by 10 to 60% of itself, and typically moves a centre by 0.1 eV, or by 0.3 for an early metal's d and 0.7 for a metal's p."}, "notes": ["Our DFT code projects the states on free atoms' orbitals, made orthogonal by Löwdin's method, and our own script averages over energy, so counts and shares are approximate.", "A shell's centre is the mean energy of the middle 80% of its filled states, over all its element's atoms, and its marks are the means around their 10% and 90% points. Its count includes its share of the bonds, so a formally empty shell has one too.", "Energies are from the Fermi level, and states are counted down to −17 eV. A shell may have gaps between its marks, so its centre is a mean and needn't be a level. Weight in a distant band can pull a mark far out, and the centre too.", "Densities of states are of both spins, and are converged to about 5%, except beside narrow peaks and in dips. Those at the Fermi level are averaged over about 0.1 eV, so beside a steep edge they take in its tail.", "The rest of the states lies in shells that aren't named, such as most elements' outer s, or in no orbital, as between the atoms. Most metals' empty p shells aren't projected on, so their neighbours' counts and shares take in part of that weight.", "The d shell of Y is wide enough to take in part of the neighbours' states, so its weight in the filled states and at the Fermi level can be too high.", "These states are calculated without spin–orbit coupling, which would split Sb 5p."], "caution": "The crystal's structure or ground state is in some doubt; see the notes after the results.", "structure": {"cell": {"a": 8.946, "c": 8.841}, "sites": [["Y", "8g", 0.0645, 0.3123, 0.9366], ["Y", "8g", 0.0685, 0.1733, 0.3133], ["Ge", "2a", 0, 0, 0], ["Ge", "8g", 0.129, 0.2502, 0.6244], ["Sb", "2c", 0, 0.5, 0.25]], "relaxed_in": "r²SCAN", "starting_structure": "a calculated one from the Alexandria database"}, "values": {"filled_shells": {"Y 4d": {"electrons_per_atom": 2.0, "centre_eV": -2.47, "lower_mark_eV": null, "upper_mark_eV": -0.8}, "Ge 4s": {"electrons_per_atom": 1.4, "centre_eV": -8.46, "lower_mark_eV": -9.0, "upper_mark_eV": -7.3}, "Ge 4p": {"electrons_per_atom": 3.2, "centre_eV": -2.18, "lower_mark_eV": -3.7, "upper_mark_eV": -1.2}, "Sb 5s": {"electrons_per_atom": 1.5, "centre_eV": -10.07, "lower_mark_eV": -10.3, "upper_mark_eV": -8.4}, "Sb 5p": {"electrons_per_atom": 3.8, "centre_eV": -3.23, "lower_mark_eV": -4.2, "upper_mark_eV": -1.7}}, "states_at_the_fermi_level_per_eV_per_atom": 0.57, "mean_states_per_eV_per_atom_in_ranges_from_the_fermi_level": {"−1.5 to 0 eV": 0.41, "−0.3 to 0 eV": 0.24, "0 to 0.3 eV": 0.98, "0 to 1.5 eV": 0.68}, "shares_at_the_fermi_level_percent": {"Y 4d": 89, "Ge 4p": 4, "Sb 5p": 1, "the rest": 5}, "states_at_the_fermi_level_per_eV_per_atom_of_its_element": {"Y 4d": 0.89, "Ge 4s": 0.007, "Ge 4p": 0.07, "Sb 5s": 0.006, "Sb 5p": 0.058}}, "ground_state": {"method": "r²SCAN", "program": "our DFT code", "energy_above_hull_meV_per_atom": 19, "magnetic_order": "ferromagnetic", "kind_of_order_is_decided_in_this_method": false}, "notes_on_the_results": {"notes": ["Part of Y 4d lies far down, among the s bands, which pull its lower mark down to −7.1 eV, so that isn't given as a value.", "Within 1.5 eV of the Fermi level the density of states, per eV and atom and averaged over about 0.1 eV, is highest (1.18) at the lower end of that range. Within 1.5 eV of the Fermi level it is lowest (0.035) at −0.40 eV.", "The remaining notes are on the crystal's structure and ground state.", "The magnetic order is undecided, since no order with opposed spins was tried. DFT often gives a metal weak moments that the real one lacks, so this one's may not be real."]}, "run_times": {"this_property": ["Our DFT code, r²SCAN single point with density of states (14 atoms, 6×6×6 k-mesh, 11×11×11 k-mesh for the density of states, spin-polarised): 4.4 min on 16 vCPUs (AMD EPYC)."]}}